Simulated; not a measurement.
{"formula": "LaAu8Ga4", "space_group": "I4/mmm", "property": "Mössbauer parameters", "of": {"nucleus": "197Au"}, "method": {"name": "r²SCAN", "program": "dft", "known_error": "Those of linear gold(I) were 11 to 38% too small, and those of square-planar gold(III) up to 1.9 mm/s off, most of all where the measured one is near zero."}, "notes": ["Spin–orbit coupling is left out, which can move the gradients at and beside Au. In our tests it moved some heavy elements' by next to nothing, and Bi's in Bi₂Se₃ by over half."], "caution": "Some of these results are doubtful; see the notes after them.", "structure": {"cell": {"a": 9.346, "c": 5.419}, "sites": [["La", "2a", 0, 0, 0], ["Au", "8i", 0.3389, 0, 0], ["Au", "8j", 0.2831, 0.5, 0], ["Ga", "8f", 0.25, 0.25, 0.25]], "relaxed_in": "r²SCAN", "starting_structure": "a calculated one from the Alexandria database"}, "values": {"sites": {"Au1": {"isomer_shift_mm_per_s": null, "quadrupole_splitting_mm_per_s": 0.4, "Vzz_1e21_V_per_m2": 3.47, "asymmetry": 0.74, "Vzz_axis": "at right angles to c (towards a neighbouring Au)"}, "Au2": {"isomer_shift_mm_per_s": null, "quadrupole_splitting_mm_per_s": -0.37, "Vzz_1e21_V_per_m2": -3.23, "asymmetry": 0.72, "Vzz_axis": "at right angles to c"}}}, "ground_state": {"method": "r²SCAN", "program": "dft", "energy_above_hull_meV_per_atom": 60, "magnetic_order": "none"}, "notes_on_the_results": {"notes": ["The parameters are for atoms at rest. Velocities are for the γ ray of 77.3 keV. The splitting has the sign of eQVzz, for the ground level's tabulated quadrupole moment Q of +547 mb (Stone, IAEA, INDC(NDS)-0833, 2021). A site's number counts its element's sites in the structure's order.", "At Au1 the isomer shift comes out as +1.30 mm/s.", "At Au1, a coarser mesh of k-points changes the quadrupole splitting by 0.04 mm/s.", "At Au2 the isomer shift comes out as +1.49 mm/s.", "At Au2, a coarser mesh of k-points changes the quadrupole splitting by 0.03 mm/s.", "By Löwdin's projections in the DFT code, Au1's d orbitals hold 9.69 electrons, and dxy + dx²−y² − (dxz + dyz)/2 − dz² is −0.02, with z along the axis of Vzz; Au2's d orbitals hold 9.65 electrons, and dxy + dx²−y² − (dxz + dyz)/2 − dz² is +0.06, with z along the axis of Vzz. These counts move charge from anions to cations, so they compare only between sites with like neighbours, and to about 0.03 electron. A positive imbalance makes Vzz more positive, but uneven p orbitals, which aren't counted, often outweigh it.", "The isomer shift is against a source in Pt, from the density at the nucleus by a straight line that is fitted to the measured shifts of 12 sites. It misses those by nearly a fifth of their range, so the shift isn't given as a value."]}, "run_times": {"this_property": ["r²SCAN single point with electric field gradients (13 atoms, 768 k-points): 39 s on 4 vCPUs (Intel Xeon).", "r²SCAN single point with electric field gradients on a coarser k-mesh as a check (13 atoms, 360 k-points): 45 s on 4 vCPUs (Intel Xeon).", "r²SCAN single point (13 atoms, 360 k-points): 31 s on 4 vCPUs (Intel Xeon).", "Together these used 7.7 vCPU-minutes."]}}